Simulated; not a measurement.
{"formula": "Sr2ZnGe2OS6", "space_group": "P-42_1m", "property": "piezoelectric response", "method": {"name": "r²SCAN, from the Berry phases and stresses of strained cells, the Born charges and the vibrations at Γ, at 0 K", "program": "dft", "known_error": "In our tests of r²SCAN on three crystals like wurtzite, d₃₃ was 2 to 20% from the measured one, and a soft crystal's coefficients, or those whose electrons' and atoms' parts largely cancel, can be much further off."}, "notes": ["The coefficients are the independent ones of one domain, in Voigt's notation, with x along a and y in the plane of a and b. e is for a held strain, and d for a free crystal.", "The remaining notes are on the crystal's structure and ground state.", "The gap in r²SCAN is typically 20 to 30% too narrow, by our tests."], "values": {"largest_longitudinal_e_C_per_m2": 0.17, "largest_longitudinal_d_pC_per_N": 3.8, "largest_shear_d_pC_per_N": 7.6, "size_of_hydrostatic_d_pC_per_N": 0.0, "largest_longitudinal_g_mV_m_per_N": 49.3, "largest_thickness_coupling_k2_percent": 0.5, "largest_shear_thickness_coupling_k2_percent": 1.7, "largest_clamped_film_e31f_C_per_m2": 0.2, "largest_harvesting_figure_GPa": 0.5, "e_C_per_m2": {"e14": -0.17, "e36": -0.11}, "d_pC_per_N": {"d14": -7.6, "d36": -4.2}, "elastic_constants_GPa": {"C11": 89.0, "C12": 38.2, "C13": 26.7, "C33": 86.3, "C44": 22.1, "C66": 26.8}}, "structure": {"cell": {"a": 9.443, "c": 6.205}, "sites": [["Sr", "4e", 0.1584, 0.6584, 0.4998], ["Zn", "2a", 0, 0, 0], ["Ge", "4e", 0.3735, 0.8735, 0.0768], ["O", "2c", 0, 0.5, 0.8047], ["S", "4e", 0.3658, 0.8658, 0.7306], ["S", "8f", 0.0625, 0.1759, 0.7568]], "relaxed_in": "r²SCAN", "starting_structure": "a measured one from the Crystallography Open Database"}, "ground_state": {"method": "r²SCAN", "program": "dft", "energy_above_hull_meV_per_atom": 0, "magnetic_order": "none"}, "notes_on_the_results": {"notes": ["The longitudinal e is largest in size along (x, y, z) = (0.58, 0.58, 0.58), at −0.17 C/m². Of that, +0.12 comes from the electrons with the atoms held, and −0.29 from the atoms' shifts.", "A plate's most nearly longitudinal thickness vibration has a coupling k² of up to 0.5%, with the plate's normal along (x, y, z) = (0.56, 0.56, 0.61). Along it, the static permittivity with the cell held is 8.5, and the stiffness against stretching is 81 GPa. A shear thickness vibration's k² is up to 1.7%, with the normal along the lattice's [110]. Its motion is along (x, y, z) = (0.00, 0.00, 1.00), with an e of 0.17 C/m² in size and a stiffness at zero field of 22.1 GPa. The static permittivity along that normal is 8.3.", "In a film that its substrate holds in the plane, the transverse coefficient e₃₁,f, which is the charge on its faces for a stretch in the plane, is up to 0.20 C/m² in size, with the film's normal along (x, y, z) = (0.43, 0.79, 0.44). With that normal, e₃₁,f is +0.20 C/m² for a stretch along (x, y, z) = (−0.64, −0.08, 0.77), against +0.05 for one across that. Of the +0.20, −0.13 comes from the electrons with the atoms held, and +0.33 from the atoms' shifts, to which the vibration at 379 cm⁻¹ (67% S and 33% Ge, by kinetic energy) gives +0.21. The harvesting figure e₃₁,f²/ε is up to 0.5 GPa, with the normal along (x, y, z) = (0.42, 0.80, 0.43), where the film's relative permittivity is 8.4.", "In size, the largest longitudinal d is 3.8 pC/N, along (x, y, z) = (0.58, 0.58, 0.58). The largest voltage coefficient g of a plate with electrodes on its faces, which is d over the free crystal's permittivity, both along its normal, is 49.3 mV m/N, along (x, y, z) = (0.58, 0.58, 0.57). The largest shear coefficient of any cut is 7.6 pC/N in size, with the field along a, and the shear in the plane normal to the field. The crystal isn't polar, so an equal pressure on all sides gives no polarisation."]}, "run_times": {"this_property": ["r²SCAN DFPT Γ-point phonons, permittivity and Born charges with their ground state (24 atoms, 24 k-points, further k-points of its own for the field's response): 96 s on 16 vCPUs (AMD EPYC).", "r²SCAN single point with Berry-phase polarisation, 5 runs (24 atoms, 36 k-points): 80 s to 2.4 min each on 4 vCPUs (AMD EPYC), summing to 9.7 min.", "Together these used 64 vCPU-minutes."]}}